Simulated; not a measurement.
{"formula": "Rb4Ac3PuS8", "space_group": "R-3m", "property": "refractive index and optical absorption", "method": {"name": "r²SCAN+rVV10 by independent particles, moved to HSE06's gap, without excitons, local fields, phonons or spin–orbit coupling", "program": "dft", "known_error": "We have no test on magnets, and in our tests on 54 other crystals with direct gaps over 1.2 eV, it missed the refractive index measured below the gap by 3% on average."}, "notes": ["Spin–orbit coupling, which is left out, splits a partly filled f shell, and may change the gap and this spectrum markedly.", "The onsets share the error of HSE06's gap. We have no test on such magnets, and in our tests on four magnetic dioxides of actinides HSE06 missed the measured gap by 0.3 eV on average.", "Coordinates of k are in the reciprocal axes of the conventional cell.", "The remaining notes are on the crystal's structure and ground state.", "A partly filled 5f shell has several states in r²SCAN, and a calculation can end in one that is up to 0.1 eV per atom above the lowest, with another gap and another ranking of the magnetic orders.", "r²SCAN puts the filled 5f levels of plutonium too high and the empty ones too low, so the real gap may be much wider than r²SCAN's.", "With spin–orbit coupling a gap in r²SCAN+rVV10 is usually too narrow, so it needn't be nearer the real one than the gap without.", "r²SCAN+rVV10 can choose the wrong magnetic order, or give one to a crystal that really has none."], "caution": "Some of these results are doubtful; see the notes after them.", "values": {"refractive_index_at_long_wavelengths": 1.99, "electronic_permittivity": 3.95, "refractive_index_at_589_nm": 2.04, "refractive_index_at_589_nm_by_polarisation": {"across c": 2.08, "along c": 1.97}, "birefringence_at_long_wavelengths": 0.093, "birefringence_at_589_nm": 0.11, "abbe_number": 24, "onset_of_direct_absorption_at_1_per_μm_eV": 3.17, "onset_above_band_gap_eV": 0.33, "onset_of_direct_absorption_at_10_per_μm_eV": 4.48, "direct_absorption_at_589_nm_per_μm": 0, "efficiency_of_an_ideal_solar_cell_0.5_μm_thick_by_direct_absorption_percent": 1.6}, "structure": {"cell": {"a": 8.741, "c": 22.847}, "sites": [["Rb", "3a", 0, 0, 0], ["Rb", "9e", 0.5, 0, 0], ["Ac", "9d", 0.5, 0, 0.5], ["Pu", "3b", 0, 0, 0.5], ["S", "6c", 0, 0, 0.2365], ["S", "18h", 0.1603, 0.8397, 0.5674]], "relaxed_in": "r²SCAN+rVV10", "starting_structure": "a calculated one from the Alexandria database"}, "ground_state": {"method": "r²SCAN+rVV10", "program": "dft", "energy_above_hull_meV_per_atom": 10, "magnetic_order": "ferromagnetic", "kind_of_order_is_decided_in_this_method": false}, "notes_on_the_results": {"notes": ["Every transition is moved up by 1.84 eV, which makes the least direct gap 2.84 eV, as in HSE06. That is also its band gap. The calculated cell is nearly 4 copies of a smaller one, whose bands it folds together, so the least direct gap here may be an indirect gap of that smaller cell.", "The transition across r²SCAN+rVV10's least direct gap, at a point near k = (0.29, 0.29, 0) in this cell's folded zone, is forbidden or nearly so: its Kane energy 2|p|²/m is under 0.01 eV. No transition at that point up to 3.0 eV higher has a mean Kane energy of 1 eV.", "Direct absorption that is under 1 per μm, but can still matter in a thick piece, begins at the least direct gap of 2.84 eV.", "Some polarisation reaches 1 per μm at 3.15 eV, but from 3.25 to 3.48 eV none does, and only at 3.94 eV do they all. By axis, it is first reached at 3.16 eV across c and 3.72 eV along c. In between, the strongest absorption falls back to 0.05 per μm, at 3.35 eV.", "Up to 10 eV, the mean ε₂, smoothed by 0.1 eV, has peaks of 0.97 at 4.5 eV, 4.1 at 6.2 eV and 6.2 at 8.9 eV.", "Sunlight (AM1.5G) offers 2.8 mA/cm² above the band gap of 2.84 eV, of which a film 500 nm thick on a mirror, with no reflection at its front, absorbs 0.7. With only the radiative loss of a perfect absorber with that gap, a film's efficiency would be 1.6%. That is as uncertain as the absorption near the edge.", "The shift exceeds the gap that it corrects, so the strength of the absorption near the edge is uncertain. Where that absorption is strong, the index is uncertain too, even at long wavelengths. In a magnet one shift for all transitions is crude, and those within an ion's own shell, which colour many such crystals, are missing. Its magnetic order, with its orbitals, has less symmetry than the given structure, and so adds to any difference between polarisations. Domains, or warmth, would average that part out. With Pu, spin–orbit coupling could lower the edge by anything from almost nothing to about 1.2 eV, and no value from this spectrum is corrected for that. If p, d or f levels of Pu form a band edge, spin–orbit coupling mixes them, which can brighten a weak or forbidden transition, though not one that parity forbids, and can shrink the spread between polarisations. r²SCAN+rVV10 misplaces the f levels of Pu, so the transitions from or to them are unreliable.", "The order of its spins splits polarisations that the given structure makes alike, so the spread of the onsets is unsure, and the birefringence may owe something to that order.", "A weaker band lies below the main absorption, and the onset at 1 per μm may be either's.", "The remaining notes are on the crystal's structure and ground state.", "The ground state's moments on plutonium are the spins alone, without the orbital moments that spin–orbit coupling brings. The real moments on plutonium, and their order, may be quite different, or they may vanish.", "The magnetic order is undecided, since the lowest states are too close to rank with confidence."]}, "run_times": {"this_property": ["HSE06 single point with band energies, 2 runs (16 atoms, 2×2×2 k-mesh, bands at 1 k-point, spin-polarised): 3.2 to 5.0 min each on 32 vCPUs (Intel Xeon).", "PBEsol+U single point, 2 runs (16 atoms, 9 k-points, spin-polarised): 21 to 45 s each on 4 vCPUs (Intel Xeon).", "PBEsol+U search for the lowest filling of the orbitals (16 atoms, 9 k-points, spin-polarised, light settings): 1.7 min on 4 vCPUs (Intel Xeon).", "r²SCAN+rVV10 single point with independent-particle optics, 2 runs (16 atoms, 72 k-points, spin-polarised): 2.5 min (1 k-point for the optics, 74 empty bands) and 21 min (136 empty bands, k·p interpolation between the k-points) on 16 vCPUs (Intel Xeon).", "Together these used 11 vCPU-hours."]}}